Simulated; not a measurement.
{"property": "XPS core-level shifts at a defect", "host": "wurtzite GaN", "formula": "GaN", "space_group": "P6_3mc", "defect": "Sn on a site of Ga next to an interstitial F", "symbol": "Sn_Ga–F_i(0)", "charge": 0, "series": ["Core-level shifts of Sn in wurtzite GaN", "Core-level shifts of F in wurtzite GaN", "Core-level shifts of the host's atoms around a guest on a site of Ga next to an interstitial F in wurtzite GaN"], "method": "Every value is calculated by DFT, and not measured, in the plane-wave PAW program VASP 6.6.1. The cell has 156 sites, on a lattice from r²SCAN in our DFT code, with one mean-value k-point, a cutoff of 410 eV, a finer grid for the density than usual and the PAW files F, Ga_d_GW, N and Sn_d. The start is the lowest state of this charge in an earlier search of many sites, shapes and spins, in r²SCAN and HSE06. Its relaxation is in the meta-GGA r²SCAN, as a closed shell. That state's bonds, charges and core levels are used to choose at most three atoms, within 5.5 Å of the defect. On that structure, r²SCAN, the screened hybrid HSE06 and the GGA PBEsol give each one's binding energy as the difference of two total energies (ΔSCF), without and with a whole core hole. Its electron leaves the cell, the valence electrons relax, and the atoms and the other core electrons are held. The hole has no spin, and there is no spin–orbit coupling. Such an energy holds a constant of the PAW file, so only its shift is given, from a reference in the same supercell. Our own code aligns each cell with the perfect one by its far atoms' core levels, and takes out the potential of a charged defect's images, as Kumagai and Oba's point charges (Phys. Rev. B 89, 195205) in the crystal's calculated static permittivity. Bader charges are from critic2, with the smooth valence density summed in the whole density's basins, so they can differ from all-electron ones. The warm-ups start from neutral atoms' density, which in a charged cell draws a harmless warning from VASP's mixer (BRMIX).", "definitions": "A positive shift is to a higher binding energy. It's that between two peaks of one sample, with one Fermi level, in the limit of few defects. A defect that moves the Fermi level also moves all the peaks together, which isn't counted. A charged defect's own potential is counted, with no screening by free carriers or by a nearby defect of the other sign. The initial-state part is from the Kohn–Sham core level in the ground state, and the screening part is the rest, which is negative where the electrons screen the hole better than at the reference. The final state is the one that an SCF with a closed shell reached, and there are no satellites, widths or intensities. Few atoms lie beside a dilute defect, so a shift doesn't show that its peak could be seen. A small v is a vacancy.", "lab_check": "This method missed its lab check, whose mark was a mean miss of 25%. On 36 shifts of a host's atom with one or two known bonds changed, r²SCAN's mean miss was 0.63 eV, or 56% of the measured shifts' mean size (59% in HSE06 and 52% in PBEsol). Of the 34 that were measured at 0.3 eV or more, it gave 33 the right sign and 1 almost no shift, but it gave the smaller shift of Si–H in silicon the wrong sign. All are lines of O, C, Si, Ge or As, so no metal's line was checked, and none was measured at a lone defect in a bulk crystal. They are of the same bond at a surface, at an interface or in a film, where its strain, screening and charge differ. Our shift was too large in 13 of the 14 where our defect was charged (mostly O–H), and too small in 15 of the 22 where it was neutral. On 6 shifts between two forms of a guest, mostly in heavily doped or implanted samples, r²SCAN's mean miss was 2.55 eV (89%), with every sign right. Most of that miss is from two shifts in SiO₂ between forms of opposite charge, which it made about 2.5 times too large.", "known_error": "In our tests in r²SCAN, a cell about twice as large moved 35 shifts at 16 charged defects by a mean 0.02 eV (1.5% of their mean size) and at most 0.08, and 12 shifts at 6 neutral ones by a mean 0.04 eV (6%) and at most 0.15, at a deep defect in silicon. A cutoff of 600 eV with harder PAW files for the light elements moved 20 shifts by a mean 0.01 eV (0.7%). Like atoms' core levels in the perfect cells differ by up to 0.04 eV, and mostly by under 0.01, so a shift of under 0.1 eV means little. Searching 61 defects again, with three times the random moves, found a lower state at 7 of their 183 stable charges (4%).", "notes": ["A list of an atom's neighbours stops at twelve or fourteen, and may skip mere contacts, so more atoms can lie within its range of lengths."], "lines": [{"line": "Sn 3d", "atom": "Sn1", "which": "the defect's own Sn", "neighbours_in_r²SCAN": "1 F at 2.04 Å and 4 N at 2.06 to 2.10 Å", "Bader_charge_in_r²SCAN_e": 2.11, "against": "the line of Sn_Ga(+1) in the same crystal", "shift_eV": {"r²SCAN": -0.61, "HSE06": -0.62, "PBEsol": -0.61}, "agreement_between_methods": "The three methods agree on the sign. They span 0.01 eV, or 2% of their mean size.", "parts_in_r²SCAN_eV": {"initial_state": -0.66, "screening": 0.05}, "alignment_and_images_included_in_r²SCAN_eV": -0.29, "reference_sites_in_r²SCAN": [{"neighbours": "4 N at 2.04 to 2.05 Å", "Bader_charge_e": 2.0}]}, {"line": "F 1s", "atom": "F2", "which": "the defect's own F", "neighbours_in_r²SCAN": "5 Ga at 2.00 to 2.60 Å, 1 Sn at 2.04 Å and 6 N at 2.30 to 2.48 Å", "Bader_charge_in_r²SCAN_e": -0.84, "against": "the line of F_N(+2) in the same crystal", "shift_eV": {"r²SCAN": -2.68, "HSE06": -2.8, "PBEsol": -2.5}, "agreement_between_methods": "The three methods agree on the sign. They span 0.30 eV, or 11% of their mean size.", "parts_in_r²SCAN_eV": {"initial_state": -3.28, "screening": 0.6}, "alignment_and_images_included_in_r²SCAN_eV": -0.53, "reference_sites_in_r²SCAN": [{"neighbours": "4 Ga at 2.19 to 2.28 Å", "Bader_charge_e": -0.83}]}, {"line": "N 1s", "atom": "N5", "which": "the N whose bonds the defect changes most, or one of several such, which is on or near a site of its own, 2.1 Å from the nearest part of the defect", "neighbours_in_r²SCAN": "3 Ga at 1.96 to 1.97 Å and 1 Sn at 2.06 Å", "Bader_charge_in_r²SCAN_e": -1.6, "against": "the line of N in the perfect crystal", "shift_eV": {"r²SCAN": 0.31, "HSE06": 0.33, "PBEsol": 0.28}, "agreement_between_methods": "The three methods agree on the sign. They span 0.05 eV, or 16% of their mean size.", "parts_in_r²SCAN_eV": {"initial_state": 0.41, "screening": -0.1}, "alignment_and_images_included_in_r²SCAN_eV": 0.13, "reference_sites_in_r²SCAN": [{"neighbours": "4 Ga at 1.95 Å", "Bader_charge_e": -1.61}]}], "structure_in_r²SCAN": {"shape": "One Sn lies on a 4-fold site of Ga, with 1 F at 2.04 Å and 4 N at 2.06 to 2.10 Å. One F lies between the sites, with 5 Ga at 2.00 to 2.60 Å, 1 Sn at 2.04 Å and 6 N at 2.30 to 2.48 Å. Those two atoms are 2.04 Å apart.", "largest_force_eV_per_Å": 0.02, "triplet_above_the_closed_shell_at_this_structure_and_k_point_eV": 3.11, "nearest_and_most_shifted_atoms": {"columns": "atom, x, y and z (Å from the defect's middle), Bader charge (e), and initial-state shift (eV; F 1s, Ga 2p, N 1s and Sn 3d) from its own site in the perfect crystal, or for one of the defect's own atoms from its reference", "rows": ["Sn1 -0.813 -0.468 -0.405 +2.11 -0.66", "F2 0.813 0.468 0.405 -0.84 -3.28", "Ga3 0.830 2.318 -0.368 +1.69 -0.09", "Ga4 2.422 -0.444 -0.369 +1.69 -0.09", "N5 -2.498 -1.440 -1.071 -1.60 +0.41", "N6 0.857 -1.489 -1.116 -1.60 -0.02", "N7 -0.859 1.489 -1.114 -1.61 -0.02", "N8 -0.894 -0.513 1.695 -1.58 +0.05", "N9 2.483 -0.514 1.639 -1.58 -0.34", "N10 0.797 2.408 1.640 -1.58 -0.34", "N11 2.457 1.416 -1.088 -1.61 -0.40", "Ga12 2.382 1.375 2.209 +1.62 -0.03", "Ga13 0.822 -1.380 2.228 +1.61 +0.10", "Ga14 -0.787 1.407 2.229 +1.61 +0.10", "N15 -0.801 -0.462 -3.613 -1.62 +0.15", "Ga16 -2.412 -1.392 -3.036 +1.62 +0.15", "Ga17 -2.418 -3.269 -0.382 +1.61 +0.16", "Ga18 -4.045 -0.461 -0.380 +1.61 +0.16", "Ga19 4.030 -1.408 2.244 +1.61 -0.21", "Ga20 0.791 4.196 2.244 +1.61 -0.22"]}, "references": {"F_N(+2)": "One F lies on a 4-fold site of N, with 4 Ga at 2.19 to 2.28 Å.", "Sn_Ga(+1)": "One Sn lies on a 4-fold site of Ga, with 4 N at 2.04 to 2.05 Å."}, "primitive_cell_Å": ["3.1839 0.0000 0.0000", "-1.5920 2.7574 0.0000", "0.0000 0.0000 5.1846"], "supercell_matrix": [[3, -1, 1], [-2, -3, 2], [1, -2, -2]], "nearest_image_Å": 12.6}, "run_times": ["r²SCAN relaxation in VASP, with core levels and a triplet's single point, 3 runs (156 to 157 atoms): 864 to 1,384 s each on 16 vCPUs (AMD EPYC).", "r²SCAN relaxation of the perfect cell in VASP, with core levels (156 atoms): 701 s on 16 vCPUs (AMD EPYC).", "r²SCAN single point in VASP, and its Bader charges in critic2, 4 runs (156 to 157 atoms): 605 to 883 s each on 16 vCPUs (AMD EPYC).", "r²SCAN single points without a core hole and with each, in VASP, from a semilocal warm-up, 4 runs (156 to 157 atoms): 970 to 1,930 s each on 16 vCPUs (AMD EPYC).", "HSE06 single point without a core hole, in VASP, from a semilocal warm-up, 4 runs (156 to 157 atoms): 2,236 to 3,532 s each on 16 vCPUs (AMD EPYC).", "HSE06 single point with a core hole, in VASP, from a semilocal warm-up, 6 runs (156 to 157 atoms): 1,786 to 3,754 s each on 16 vCPUs (AMD EPYC, Intel Xeon).", "PBEsol single points without a core hole and with each, in VASP, from a semilocal warm-up, 4 runs (156 to 157 atoms): 486 to 1,045 s each on 16 vCPUs (AMD EPYC).", "PBEsol single point without a core hole, in VASP, from a semilocal warm-up (156 atoms): 181 s on 16 vCPUs (Intel Xeon)."]}